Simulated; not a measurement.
{"formula": "Mn2AsTe2", "space_group": "R-3m", "property": "relaxed structure and formation energy", "method": {"name": "r²SCAN+rVV10", "program": "dft", "known_error": "On layered crystals in our tests, it missed measured formation enthalpies by 0.08 eV per atom and volumes by 1.9% on average. Its competing phases and elements may have used any of our builds. Put on one zero, their energies agreed within 0.13 meV per atom in nine of ten, but about one magnetic run in fifty ended in another state."}, "notes": ["A learned potential took the relaxation's first steps, and DFT finished it. No distortion of lower symmetry was looked for, except any that an order of spins or orbitals brings, so the crystal may be unstable against one.", "The values with spin–orbit coupling rest on a further run, with no atom moved and the spins started along c. All the others leave it out.", "The hull is built from a list of measured and predicted phases of these elements, in the same method. Most of those were relaxed by a learned potential and then loosely by DFT, which in a few left the potential's cell as it was.", "In our tests the cohesive energies of 22 transition metals missed by 0.4 eV per atom on average, and a compound carries its elements' errors in proportion.", "The states at the Fermi level are averaged over about 0.1 eV.", "The formation energy is relative to antiferromagnetic δ-Mn (lower in r²SCAN+rVV10 than its usual form), grey As and trigonal Te.", "Our list of phases has no other structure of this formula, so none was compared.", "r²SCAN+rVV10 can give a metal moments that are too large, or that the real one lacks, and can choose the wrong order.", "r²SCAN's large moments on Mn made several metals' volumes over 5% too large in our tests."], "values": {"formation_energy_eV_per_atom": -0.386, "energy_above_hull_meV_per_atom": 68, "cohesive_energy_eV_per_atom": 3.38, "band_gap_eV": 0.0, "states_at_fermi_level_per_eV_per_atom": 0.39, "unenhanced_sommerfeld_coefficient_mJ_per_K2_per_mol_of_atoms": 0.91, "density_g_per_cm3": 6.38, "volume_Å3_per_atom": 22.89, "magnetic_order": "ferromagnetic", "kind_of_order_is_decided_in_this_method": true, "net_moment_μB_per_formula_unit": 7.2, "formation_energy_with_spin_orbit_eV_per_atom": -0.387, "band_gap_with_spin_orbit_eV": 0.0, "states_at_fermi_level_with_spin_orbit_per_eV_per_atom": 0.38, "dimensions_of_bonding": 2, "is_polar": false, "nearest_neighbours_Å": {"Mn–As": 2.63, "Mn–Te": 2.7}, "neighbours": {"Mn": "3 As at 2.63 Å and 3 Te at 2.70 Å [MnAs₃Te₃ octahedron]", "As": "6 Mn at 2.63 Å", "Te": "3 Mn at 2.70 Å"}, "shortest_distances_of_other_pairs_Å": {"Mn–Mn": 3.64}, "lowest_mixture_of_other_formulas": [{"formula": "MnTe", "space_group": "P4/nmm", "share_of_atoms": 0.8, "formation_energy_eV_per_atom": -0.568, "structure_is_from": "our own calculations"}, {"formula": "As", "share_of_atoms": 0.2}], "energy_above_that_mixture_meV_per_atom": 68}, "structure": {"cell": {"a": 3.801, "c": 27.44}, "sites": [["Mn", "6c", 0, 0, 0.3863], ["As", "3a", 0, 0, 0], ["Te", "6c", 0, 0, 0.2228]], "relaxed_in": "r²SCAN+rVV10", "before_relaxation": {"source": "a calculated one from the Alexandria database", "space_group": "R-3m", "cell": {"a": 3.769, "c": 27.799}, "sites": [["Mn", "6c", 0, 0, 0.3851], ["As", "3a", 0, 0, 0], ["Te", "6c", 0, 0, 0.2239]]}}, "notes_on_the_results": {"notes": ["Through its 3 As and 3 Te, Mn shares edges with 9 Mn, and corners with 3 Mn (Mn–As–Mn 180°).", "The strongest bonds, judged by their lengths, form layers, and the shortest contact between those is Te–Te at 3.78 Å.", "The MnTe in the mixture lies 12 meV per atom below its usual form, which is in space group P6_3/mmc (COD 1537607)."]}, "run_times": {"relaxation_and_ground_state": ["The learned potential PET-OMat, first guess at the structure, which DFT may not use (5 atoms): 10 s on 4 vCPUs (AMD EPYC).", "r²SCAN+rVV10 single point, 4 runs (5 atoms, spin-polarised): from 4 s (100 k-points) to 11 s (432 k-points, light settings) on 4 vCPUs (AMD EPYC), summing to 33 s.", "r²SCAN+rVV10 single point, 9 runs (spin-polarised, light settings): from 6 s (10 atoms, 196 k-points) to 33 s (20 atoms, 256 k-points) on 16 vCPUs (AMD EPYC), summing to 1.8 min.", "r²SCAN+rVV10 relaxation, 5 runs (spin-polarised): from 16 s (10 atoms, 200 k-points, 7 steps) to 68 s (20 atoms, 90 k-points, 7 steps) on 16 vCPUs, summing to 2.3 min.", "r²SCAN+rVV10 single point with band energies (5 atoms, 784 k-points, bands at 276 k-points, spin-polarised): 15 s on 16 vCPUs (AMD EPYC).", "r²SCAN+rVV10 single point with density of states (5 atoms, 200 k-points, 1,600-point k-mesh for the density of states, spin-polarised): 11 s on 16 vCPUs (AMD EPYC).", "r²SCAN+rVV10+SOC single point with density of states (5 atoms, 200 k-points, 1,600-point k-mesh for the density of states): 16 s on 16 vCPUs (AMD EPYC).", "Together these used 80 vCPU-minutes."]}}